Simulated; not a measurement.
{"formula": "Rh3Al5", "space_group": "Cmmm", "property": "Bader charges", "method": {"name": "r²SCAN, with Bader's analysis of the density", "program": "our DFT code", "known_error": "In our tests on over 100 crystals, our DFT code's and VASP's mean charges of an element differed by 0.01 e in the median, and by about 0.3 e at most, in perchlorates, where our DFT code's match a calculation with all the electrons."}, "notes": ["Sites are numbered by element in the order of the structure's list, and are given only where an element's atoms differ by 0.05 e or more.", "A Bader charge is not an oxidation state: in a salt it's usually smaller, and in an alloy it also counts how the atoms share the space.", "Our own script averages the atoms' charges, and gives any maximum of the density on a bond between two like atoms of a non-metal or metalloid to those atoms.", "Electrons between the atoms, as in an electride, count as an atom's unless the density has a maximum there."], "structure": {"cell": {"a": 7.383, "b": 7.436, "c": 4.042}, "sites": [["Rh", "2a", 0, 0, 0], ["Rh", "4h", 0.299, 0, 0.5], ["Al", "2b", 0.5, 0, 0], ["Al", "4e", 0.25, 0.25, 0], ["Al", "4j", 0, 0.2068, 0.5]], "relaxed_in": "r²SCAN", "starting_structure": "a calculated one from the Alexandria database"}, "values": {"mean_charges_e": {"Rh": -2.84, "Al": 1.7}, "charges_of_unlike_sites_e": {"Rh1": -3.08, "Rh2": -2.71, "Al1": 1.73, "Al2": 1.52, "Al3": 1.86}, "mean_basin_volumes_Å3": {"Rh": 25.5, "Al": 6.9}}, "ground_state": {"method": "r²SCAN", "program": "our DFT code", "energy_above_hull_meV_per_atom": 106, "magnetic_order": "none"}, "notes_on_the_results": {"notes": ["The remaining notes are on the crystal's structure and ground state.", "Another structure of this formula, one built by analogy in space group P-1, lies 84 meV per atom below the crystal."]}, "run_times": {"this_property": ["Our DFT code, r²SCAN single point with Bader charges (8 atoms, 800 k-points): 33 s on 4 vCPUs (AMD EPYC)."]}}